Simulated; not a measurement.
{"formula": "CoIn2IO8", "space_group": "Cmmm", "property": "electric field gradients and quadrupole couplings", "method": {"name": "r²SCAN", "program": "our DFT code", "known_error": "In our tests on 74 crystals, none a known magnet or with a U, 83 quadrupole couplings lay typically 10% from the measured ones, but small ones can be far off, and in four salts with nearly degenerate d orbitals Fe's Mössbauer splittings were mostly 1.6 to 3 times too large."}, "notes": ["The gradients are for atoms at rest. Vzz is the tensor's principal value of largest size. A coupling is the size of eQVzz/h, for the isotope's tabulated quadrupole moment Q (Stone, IAEA, INDC(NDS)-0833, 2021). A site's number counts its element's sites in the structure's order.", "Spin–orbit coupling is left out, which can move the gradients at and beside In and I. In our tests it moved some heavy elements' by next to nothing, and Bi's in Bi₂Se₃ by over half.", "The gradients are those of the magnetic state, whose order, uneven filling of the orbitals or slight distortion can give a site a gradient or an asymmetry that the structure's symmetry forbids. Where it makes a site's atoms differ, the largest is given. An NQR line leaves out the hyperfine field of that order, which would split it.", "The remaining notes are on the crystal's structure and ground state.", "r²SCAN can choose the wrong magnetic order, or give one to a crystal that really has none."], "caution": "The crystal's structure or ground state is in some doubt; see the notes after the results.", "structure": {"cell": {"a": 6.509, "b": 6.874, "c": 6.391}, "sites": [["Co", "2a", 0, 0, 0], ["In", "4l", 0, 0.5, 0.2434], ["I", "2d", 0, 0, 0.5], ["O", "4g", 0.2826, 0, 0], ["O", "4h", 0.2892, 0, 0.5], ["O", "8n", 0, 0.1808, 0.2775]], "relaxed_in": "r²SCAN", "starting_structure": "a calculated one from the Alexandria database"}, "values": {"sites": {"Co": {"Vzz_1e21_V_per_m2": -3.23, "asymmetry": 0.1, "isotope": "59Co", "quadrupole_coupling_size_MHz": 32.8, "highest_NQR_line_MHz": 7.03}, "In": {"Vzz_1e21_V_per_m2": 8.07, "asymmetry": 0.41, "isotope": "115In", "quadrupole_coupling_size_MHz": 151, "highest_NQR_line_MHz": 24.8}, "I": {"Vzz_1e21_V_per_m2": 5.82, "asymmetry": 0.08, "Vzz_axis": "along a (towards a neighbouring O)", "isotope": "127I", "quadrupole_coupling_size_MHz": 96.9, "highest_NQR_line_MHz": 29.0}, "O1": {"Vzz_1e21_V_per_m2": -5.84, "asymmetry": 0.4, "isotope": "17O", "quadrupole_coupling_size_MHz": 3.62, "highest_NQR_line_MHz": 1.05}, "O2": {"Vzz_1e21_V_per_m2": 14.2, "asymmetry": 0.65, "isotope": "17O", "quadrupole_coupling_size_MHz": 8.79, "highest_NQR_line_MHz": 2.46}, "O3": {"Vzz_1e21_V_per_m2": 15.7, "asymmetry": 0.58, "isotope": "17O", "quadrupole_coupling_size_MHz": 9.71, "highest_NQR_line_MHz": 2.75}}}, "ground_state": {"method": "r²SCAN", "program": "our DFT code", "energy_above_hull_meV_per_atom": 44, "magnetic_order": "antiferromagnetic"}, "repeats": [{"of": "a calculation of field gradients", "report": ["Electric field gradients at I, by VASP in r²SCAN, for the crystal at rest. Vzz is the tensor's principal value of largest size, in 10²¹ V/m², and η its asymmetry. C_Q is the size of eQVzz/h, for ¹²⁷I, which has spin 5/2 and Q = −688 mb. Every atom is held where it was in our DFT code's calculation of the field gradients.", "I: Vzz = +5.69 along a (towards a neighbouring O) and η = 0.05, so ¹²⁷I has C_Q = 94.7 MHz and its highest NQR line at 28.4 MHz.", "Vzz at other sites: Co −3.08, In +7.67, O1 −5.92, O2 +14.6, O3 +16.1.", "Spin–orbit coupling is left out, which can move the gradients at and beside In and I.", "In our tests in r²SCAN, gradients of over 10²¹ V/m² differed between the two codes by 2.5% in the median, and by 14% or more at one site in ten.", "The number of sites follows from the structure, which the repeat holds, so it isn't checked."]}], "notes_on_the_results": {"notes": ["By Löwdin's projections, I's p orbital along the axis of Vzz holds 0.82 electrons, and the two across it 0.82 each on average. These counts move charge from anions to cations, so they compare only between sites with like neighbours, and to about 0.03 electron. In our tests an imbalance of under 0.2 electron followed the gradient poorly.", "The remaining notes are on the crystal's structure and ground state.", "Without a U, the gap in r²SCAN of a compound with moments on an open d shell can be several times too narrow."]}, "run_times": {"this_property": ["Our DFT code, r²SCAN single point with electric field gradients (24 atoms, 128 k-points, spin-polarised): 25 s on 16 vCPUs (Intel Xeon).", "Our DFT code, r²SCAN single point (24 atoms, 128 k-points, spin-polarised): 45 s on 16 vCPUs (Intel Xeon).", "Together these used 19 vCPU-minutes."]}}